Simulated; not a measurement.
{"formula": "ScMgNi", "space_group": "I4mm", "property": "plasma frequency and Fermi velocity", "method": {"name": "r²SCAN", "program": "The DFT code and BoltzTraP2 26.3.1", "known_error": "In our tests on 28 metals, its plasma frequencies missed the measured ones by 13% in the median and were mostly too high, most of all in the magnets Fe and FeSn, at 1.7 and 2.6 times the measured."}, "notes": ["BoltzTraP2 interpolated the bands from 335 irreducible k-points. The sums over the Fermi surface are at 300 K, without spin–orbit coupling. The plasma frequency is Drude's, unscreened. All electrons are taken to have one mean free path λ, which isn't calculated. Correlations that make electrons heavier are left out."], "structure": {"cell": {"a": 3.149, "c": 10.82}, "sites": [["Sc", "2a", 0, 0, 0], ["Mg", "2a", 0, 0, 0.2744], ["Ni", "2a", 0, 0, 0.6298]], "relaxed_in": "r²SCAN", "starting_structure": "a calculated one from the Alexandria database"}, "values": {"plasma_frequency_eV": 4.7, "rms_fermi_velocity_1e5_m_per_s": 5.2, "resistivity_times_mean_free_path_1e-16_ohm_m2": 12.6, "lowest_plasma_frequency_eV": 4.51, "highest_plasma_frequency_eV": 5.05, "resistivity_times_mean_free_path_along_best_axis_1e-16_ohm_m2": 9.91, "resistivity_times_mean_free_path_along_worst_axis_1e-16_ohm_m2": 14.5}, "ground_state": {"method": "r²SCAN", "program": "dft", "energy_above_hull_meV_per_atom": 92, "magnetic_order": "none"}, "notes_on_the_results": {"notes": ["The plasma frequency is 4.51 eV in the ab plane and 5.05 along c, with a root mean square of 4.70. On their own k-mesh, these sums have 0.56 states per eV and atom at the Fermi level.", "The resistivity times λ is 14.5 × 10⁻¹⁶ Ω m² in the ab plane and 9.91 along c, with a harmonic mean of 12.6.", "The remaining notes are on the crystal's structure and ground state.", "Another structure of this formula, one from Alexandria in space group Cmcm, lies 86 meV per atom below the crystal."]}, "run_times": {"this_property": ["r²SCAN single point with band energies, 3 runs (3 atoms, 800 k-points): from 5 s (bands at 161 k-points) to 7 s (bands at 320 k-points) on 4 vCPUs (AMD EPYC), summing to 18 s.", "BoltzTraP2, band interpolation and Boltzmann transport, 2 runs (3 atoms, 3 bands): 6 s (161 irreducible k-points) and 10 s (335 irreducible k-points) on 4 vCPUs (AMD EPYC).", "Together these used 2.3 vCPU-minutes."]}}